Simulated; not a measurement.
{"formula": "Sr3AlSbO7", "space_group": "I4mm", "property": "band gap", "method": {"name": "HSE06, without phonons or spin–orbit coupling, but for the values that name the coupling", "program": "dft", "known_error": "In our tests on 31 oxides and halides of Zn, Cd, Ga, In, Ge, Sn or Sb, HSE06's gap was nearly always narrower than the measured one, by 0.55 eV on average."}, "notes": ["The change that spin–orbit coupling makes to the gap is from HSE06 made self-consistent with it.", "Coordinates of k are in the reciprocal axes of the conventional cell."], "values": {"band_gap_eV": 2.86, "gap_type": "indirect", "valence_top_at": "zone-boundary point k = (0.5, 0.5, 0)", "conduction_bottom_at": "Γ", "least_direct_gap_eV": 3.45, "least_direct_gap_at": "Γ", "band_gap_with_spin_orbit_eV": 2.87, "least_direct_gap_with_spin_orbit_eV": 3.44}, "structure": {"cell": {"a": 3.881, "c": 20.922}, "sites": [["Sr", "2a", 0, 0, 0], ["Sr", "2a", 0, 0, 0.1633], ["Sr", "2a", 0, 0, 0.3734], ["Al", "2a", 0, 0, 0.5749], ["Sb", "2a", 0, 0, 0.7774], ["O", "2a", 0, 0, 0.4859], ["O", "2a", 0, 0, 0.6859], ["O", "2a", 0, 0, 0.8732], ["O", "4b", 0, 0.5, 0.0837], ["O", "4b", 0, 0.5, 0.2829]], "relaxed_in": "r²SCAN", "starting_structure": "a calculated one, made by putting other elements into a structure from the Materials Project or the Crystallography Open Database and relaxing it with the learned potential PET-OMat"}, "ground_state": {"method": "r²SCAN", "program": "dft", "energy_above_hull_meV_per_atom": 50, "band_gap_eV": 1.9, "band_gap_with_spin_orbit_eV": 1.91, "magnetic_order": "none"}, "run_times": {"this_property": ["HSE06 single point with band energies, 2 runs (12 atoms, bands at 1 k-point): 12 s (25 k-points) and 20 s (72 k-points) on 16 vCPUs (AMD EPYC).", "HSE06+SOC single point with band energies (12 atoms, 25 k-points, bands at 1 k-point): 49 s on 16 vCPUs (AMD EPYC).", "Together these used 22 vCPU-minutes."]}}